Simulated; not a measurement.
{"formula": "Sr10N5BrCl4", "space_group": "R-3m", "property": "relaxed structure and formation energy", "method": {"name": "r²SCAN", "program": "dft", "known_error": "On compounds other than oxides and halides in our tests, it missed measured formation enthalpies by 0.06 eV per atom and volumes by 1.6% on average. Its competing phases and elements may have used any of our builds. Put on one zero, their energies agreed within 0.13 meV per atom in nine of ten, but about one magnetic run in fifty ended in another state."}, "notes": ["A learned potential took the relaxation's first steps, and DFT finished it. No distortion of lower symmetry was looked for, except any that an order of spins or orbitals brings, so the crystal may be unstable against one.", "The hull is built from a list of measured and predicted phases of these elements, in the same method. Most of those were relaxed by a learned potential and then loosely by DFT, which in a few left the potential's cell as it was.", "A label such as Sr1 counts that element's sites, in the structure's order.", "Our list of phases has no other structure of this formula, so none was compared.", "The gap in r²SCAN is typically 20 to 30% too narrow, by our tests."], "caution": "Some of these results are doubtful; see the notes after them.", "values": {"formation_energy_eV_per_atom": -1.648, "energy_above_hull_meV_per_atom": 0, "cohesive_energy_eV_per_atom": 4.07, "band_gap_eV": 2.22, "density_g_per_cm3": 4.16, "volume_Å3_per_atom": 23.32, "magnetic_order": "none", "dimensions_of_bonding": 3, "is_polar": false, "nearest_neighbours_Å": {"Sr–N": 2.62, "Sr–Cl": 3.13, "Sr–Br": 3.25}, "neighbours": {"Sr1, Sr3, Sr4 and Sr5": "3 N at 2.62 Å and 3 Cl at 3.13 Å [SrN₃Cl₃ octahedron, angles 77 to 96°]", "Sr2": "3 N at 2.62 Å and 3 Br at 3.25 Å [SrN₃Br₃ octahedron, angles 74 to 96°]", "N1, N2 and N3": "6 Sr at 2.62 Å", "Br": "6 Sr at 3.25 Å", "Cl1 and Cl2": "6 Sr at 3.13 Å"}, "shortest_distances_of_other_pairs_Å": {"Sr–Sr": 3.5}, "lowest_mixture_of_other_formulas": [{"formula": "Sr2NCl", "space_group": "R-3m", "share_of_atoms": 0.6, "formation_energy_eV_per_atom": -1.68, "structure_is_from": "the Materials Project"}, {"formula": "Sr4N2BrCl", "space_group": "R-3m", "share_of_atoms": 0.4, "formation_energy_eV_per_atom": -1.599, "structure_is_from": "the Materials Project"}], "energy_above_that_mixture_meV_per_atom": 0}, "structure": {"cell": {"a": 3.897, "c": 106.387}, "sites": [["Sr", "6c", 0, 0, 0.0534], ["Sr", "6c", 0, 0, 0.1446], ["Sr", "6c", 0, 0, 0.2547], ["Sr", "6c", 0, 0, 0.3459], ["Sr", "6c", 0, 0, 0.4528], ["N", "3a", 0, 0, 0], ["N", "6c", 0, 0, 0.2013], ["N", "6c", 0, 0, 0.3994], ["Br", "3b", 0, 0, 0.5], ["Cl", "6c", 0, 0, 0.099], ["Cl", "6c", 0, 0, 0.3003]], "relaxed_in": "r²SCAN", "before_relaxation": {"source": "a guess, made by putting other elements into another crystal's structure, and relaxing or resizing it with learned potentials", "space_group": "R-3m", "cell": {"a": 3.911, "c": 106.586}, "sites": [["Sr", "6c", 0, 0, 0.0534], ["Sr", "6c", 0, 0, 0.1448], ["Sr", "6c", 0, 0, 0.2548], ["Sr", "6c", 0, 0, 0.3459], ["Sr", "6c", 0, 0, 0.453], ["N", "3a", 0, 0, 0], ["N", "6c", 0, 0, 0.2011], ["N", "6c", 0, 0, 0.3993], ["Br", "3b", 0, 0, 0.5], ["Cl", "6c", 0, 0, 0.0991], ["Cl", "6c", 0, 0, 0.3004]]}}, "notes_on_the_results": {"notes": ["Through their 3 N and 3 Cl, Sr1 and Sr3 to Sr5 each share edges with 12 Sr, and corners with 6 Sr (Sr–N/Cl–Sr 180°). Through its 3 N and 3 Br, Sr2 shares edges with 12 Sr, and corners with 6 Sr (Sr–N/Br–Sr 180°).", "The formation energy is relative to fcc Sr (ferromagnetic in r²SCAN, unlike the real metal; the moments lower that metal by about 8 meV per Sr atom), N₂ molecules, solid Br₂ and Cl₂ molecules.", "The relaxed crystal is itself among the listed phases, one built by analogy with a form of Ba₁₀N₅BrCl₄.", "No moments survive from a start with parallel spins.", "Whether the band gap is direct is left open, since the calculated cell is nearly 5 copies of a smaller one, whose bands it folds together."]}, "run_times": {"relaxation_and_ground_state": ["The learned potential PET-MAD, first guess at the structure, which DFT may not use (20 atoms): 11 s on 4 vCPUs (Intel Xeon).", "r²SCAN single point, 2 runs (20 atoms): 10 s (100 k-points) and 16 s (49 k-points, spin-polarised) on 4 vCPUs (AMD EPYC).", "r²SCAN relaxation (20 atoms, 49 k-points, 5 steps): 7 s on 16 vCPUs (AMD EPYC).", "r²SCAN single point with band energies, 2 runs (20 atoms, 49 k-points): 7 s (bands at 24 k-points) and 12 s (bands at 23 k-points) on 16 vCPUs.", "Together these used 9.4 vCPU-minutes."]}}